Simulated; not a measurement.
{"material": "ScCu₂Ga on Si(110)", "family": "metallic compounds on silicon and germanium", "design": {"semiconductor": "Si", "face": "(110)", "contact": "ScCu2Ga"}, "name": "ScCu₂Ga on Si(110)", "semiconductor": "Si", "semiconductor_face": "(110)", "contact": "ScCu2Ga", "contact_structure": "relaxed from COD 1524876", "contact_space_group": "Fm-3m", "spin": "none, so any magnetic order is left out", "terminating_element": null, "segregated_element": null, "method": "Periodic cells of alternating semiconductor and contact, each with two interfaces and its own orientation of the contact, which takes the strain. The learned potential PET-MAD chose each cell's endings and arrangement. Our DFT code then relaxed all but the semiconductor's middle in r²SCAN (PAW, 480 eV). A barrier joins r²SCAN's Fermi level to the bulk's HSE06 band edges through the electrostatic potential in that middle, with spin–orbit coupling in the valence edge. It and the interface energy are means of the cell's two interfaces. The interface energy is against the bulk semiconductor and the strained contact, whose strain energy is the learned potential's, at the chemical potentials given, which are in the middle of any range that is left free, and against the pure element for any added atoms. That with no reservoir has each cell at the potentials that favour it least, of those that the two crystals allow. A relaxation has settled once its forces are under 0.12 eV/Å and the next step promises under 0.03 eV, or once they are under 0.35 eV/Å and two steps have gained under 0.03 eV.", "check_against_measurements": {"summary": "This method failed its comparison with measurements on such contacts. Against published barriers of 12 compound contacts on Si and Ge, half of them sputtered nitrides and most with one reading, it was 0.30 eV off (root mean square). The difference between two contacts was 0.36 eV off, which is worse than the 0.26 eV of predicting none, and had the right sign in only 7 of 18 pairs that differ by 0.2 eV or more. Three of the nitrides, including the worst miss, had an amorphous layer at the interface, which the calculation lacks, but it fails without them too. SiGe and interface energies are unchecked. So these values are this method's, and aren't known to be a real contact's.", "properties": {}}, "notes": ["every interface is clean and at 0 K; the search lets the outer 3 to 4 Å of each crystal mix, which for a reactive metal can take up most or all of the contact, as that may be only 11 Å thick", "the search is short and can miss the lowest arrangement, and the barriers have no image lowering or band bending", "the k-mesh is shifted to leave out the zone's centre, so states at a band's very edge aren't sampled; a negative barrier means that the Fermi level lies in the band, and its size is rough", "VASP supplied the band edges' small steps from the k-mesh to the true extrema, and the spin–orbit shift"], "electron_barrier_eV": 0.32, "hole_barrier_eV": 0.8, "hse06_band_gap_eV": 1.12, "interface_energy_J_per_m2": 0.46, "interface_energy_with_no_reservoir_J_per_m2": 1.04, "values_are": "means over the cells", "cells_without_a_result": 0, "barrier_standard_error_eV": 0.1, "barrier_standard_error_is": "from the 0.14 eV by which such a contact's cells usually scatter", "chemical_potentials_against_the_elements_eV": {"Si": 0.0, "Sc": -0.55, "Cu": -0.27, "Ga": -0.55}, "cells": [{"contact_face": "(111)", "contact_strains_percent": [2.4, 0.4], "area_angstrom2": 83.7, "formula": "Cu40Ga20Sc28Si100", "electron_barrier_eV": 0.29, "hole_barrier_eV": 0.83, "interface_energy_J_per_m2": 0.36, "rough_electron_barriers_at_the_semiconductors_upper_and_lower_faces_from_the_field_in_its_middle_eV": [0.38, 0.2], "k_mesh": [4, 4, 1], "largest_force_eV_per_angstrom": 0.063, "relaxation_settled": true, "thickest_mixed_layer_angstrom": 0.9, "contact_atoms": 88, "contact_atoms_over_3.6_angstrom_from_the_semiconductors": 63, "structure_from_the_learned_potential": {"lattice_angstrom": [[-7.693, 0.0, 0.0], [-3.846, -10.879, 0.0], [-3.72, -4.715, 39.875]], "species": ["Cu", "Cu", "Cu", "Cu", "Ga", "Ga", "Ga", "Ga", "Ga", "Cu", "Cu", "Cu", "Cu", "Cu", "Sc", "Sc", "Sc", "Sc", "Cu", "Sc", "Si", "Si", "Si", "Sc", "Si", "Si", "Si", "Si", "Si", "Si", "Si", "Si", "Si", "Si", "Si", "Si", "Si", "Si", "Si", "Si", "Si", "Si", "Si", "Si", "Si", "Si", "Si", "Si", "Si", "Si", "Si", "Si", "Si", "Si", "Si", "Si", "Si", "Si", "Si", "Si", "Si", "Si", "Si", "Si", "Si", "Si", "Si", "Si", "Si", "Si", "Si", "Si", "Si", "Si", "Si", "Si", "Si", "Si", "Si", "Si", "Si", "Si", "Si", "Si", "Si", "Si", "Si", "Si", "Si", "Si", "Si", "Si", "Si", "Si", "Si", "Si", "Si", "Si", "Si", "Si", "Si", "Si", "Si", "Si", "Si", "Si", "Si", "Si", "Si", "Si", "Si", "Si", "Si", "Si", "Si", "Si", "Si", "Si", "Sc", "Si", "Si", "Si", "Sc", "Sc", "Sc", "Sc", "Sc", "Sc", "Cu", "Cu", "Cu", "Cu", "Cu", "Ga", "Ga", "Ga", "Ga", "Ga", "Cu", "Cu", "Cu", "Cu", "Cu", "Sc", "Sc", "Sc", "Sc", "Sc", "Cu", "Cu", "Cu", "Cu", "Cu", "Ga", "Ga", "Ga", "Ga", "Ga", "Cu", "Cu", "Cu", "Cu", "Cu", "Sc", "Sc", "Sc", "Sc", "Sc", "Cu", "Cu", "Cu", "Cu", "Cu", "Ga", "Ga", "Ga", "Ga", "Ga", "Cu", "Cu", "Cu", "Cu", "Cu", "Sc", "Sc", "Sc", "Sc", "Sc"], "cartesian_positions_angstrom": [[-9.078, -7.608, -15.393], [-5.05, -9.976, -15.006], [-5.128, -5.626, -14.866], [-4.967, -1.377, -14.95], [-3.735, -7.75, -14.348], [-7.677, -5.794, -14.23], [-3.915, -3.528, -14.059], [-7.738, -1.126, -14.167], [-7.478, -10.109, -14.343], [-1.176, -3.534, -13.786], [-8.388, -8.168, -13.201], [-6.292, -2.808, -13.293], [-2.521, -1.29, -13.37], [-5.957, -7.604, -13.233], [-9.749, -5.785, -12.221], [-4.956, -9.975, -12.242], [-5.772, -5.142, -12.142], [-5.565, -0.115, -12.353], [-2.905, -3.36, -11.787], [-8.124, -2.303, -11.379], [-10.084, -8.485, -11.66], [-5.144, -2.604, -11.33], [-3.2, -1.137, -11.212], [-7.366, -7.982, -10.753], [-4.385, -7.275, -11.41], [-7.719, -5.4, -9.841], [-2.043, -4.141, -9.752], [-7.537, -0.097, -9.767], [-3.952, -5.596, -9.653], [-5.751, -4.034, -9.525], [-5.548, -9.524, -9.499], [-9.547, -9.516, -9.525], [-7.534, -10.776, -9.368], [-7.662, -6.733, -7.794], [-1.957, -2.776, -7.776], [-7.727, -1.388, -7.782], [-3.825, -6.797, -7.646], [-3.852, -1.389, -7.594], [-5.789, -2.708, -7.614], [-9.58, -8.116, -7.659], [-5.733, -8.113, -7.662], [-9.621, -9.524, -5.768], [-5.78, -9.514, -5.767], [-5.761, -4.098, -5.739], [-1.9, -4.068, -5.795], [-7.682, -5.441, -5.796], [-3.819, -5.419, -5.754], [-3.848, 0.01, -5.73], [-0.019, -0.014, -5.817], [-7.693, -6.8, -3.846], [-3.846, -6.8, -3.846], [-3.846, -1.36, -3.846], [-7.693, -1.36, -3.846], [-5.77, -2.72, -3.846], [-1.923, -2.72, -3.846], [-5.77, -8.159, -3.846], [-9.616, -8.159, -3.846], [-5.77, -4.08, -1.923], [-1.923, -4.08, -1.923], [-5.77, -9.519, -1.923], [-9.616, -9.519, -1.923], [-3.846, 0.0, -1.923], [0.0, 0.0, -1.923], [-3.846, -5.44, -1.923], [-7.693, -5.44, -1.923], [-3.846, -1.36, 0.0], [-7.693, -1.36, 0.0], [-3.846, -6.8, 0.0], [-7.693, -6.8, 0.0], [-5.77, -8.159, 0.0], [-9.616, -8.159, 0.0], [-1.923, -2.72, 0.0], [-5.77, -2.72, 0.0], [-5.77, -9.519, 1.923], [-9.616, -9.519, 1.923], [-1.923, -4.08, 1.923], [-5.77, -4.08, 1.923], [-3.846, -5.44, 1.923], [-7.693, -5.44, 1.923], [0.0, 0.0, 1.923], [-3.846, 0.0, 1.923], [-3.846, -6.8, 3.846], [-7.693, -6.8, 3.846], [-7.693, -1.36, 3.846], [-3.846, -1.36, 3.846], [-1.923, -2.72, 3.846], [-5.77, -2.72, 3.846], [-9.616, -8.159, 3.846], [-5.77, -8.159, 3.846], [-1.929, -4.1, 5.755], [-5.791, -4.092, 5.795], [-9.604, -9.499, 5.789], [-5.772, -9.503, 5.792], [0.016, 0.016, 5.768], [-3.852, 0.014, 5.726], [-7.71, -5.447, 5.778], [-3.861, -5.442, 5.768], [-3.862, -1.443, 7.544], [-7.674, -1.392, 7.661], [-3.839, -6.795, 7.689], [-1.908, -2.715, 7.647], [-5.799, -8.107, 7.715], [-9.632, -8.149, 7.742], [-7.725, -6.755, 7.748], [-5.76, -2.796, 7.78], [-3.974, -0.064, 9.364], [-0.127, -0.02, 9.537], [-5.936, -9.512, 9.588], [-9.688, -9.548, 9.659], [-3.692, -5.512, 9.649], [-1.933, -3.908, 9.665], [-7.727, -5.379, 9.706], [-5.652, -4.173, 9.799], [-4.191, -1.188, 11.365], [-2.87, -6.838, 11.402], [-8.022, -1.125, 11.639], [-6.635, -8.534, 11.73], [-2.25, -2.493, 11.631], [-3.89, -9.388, 11.769], [-8.147, -6.584, 11.729], [-4.881, -3.37, 11.958], [-8.782, -9.779, 12.132], [-7.568, -3.811, 12.031], [-5.168, -6.215, 12.711], [-6.372, -10.84, 13.278], [-6.103, -1.295, 13.422], [-2.581, -4.514, 13.451], [-10.031, -7.796, 13.818], [-7.9, -5.974, 13.92], [-1.327, -2.199, 14.02], [-5.312, -8.459, 14.144], [-5.212, -3.866, 14.256], [-8.771, -10.106, 14.509], [-3.689, -10.261, 15.153], [-7.572, -3.812, 15.118], [-3.738, -1.765, 15.166], [-7.558, -8.136, 15.328], [-3.713, -6.022, 15.396], [-6.14, -6.025, 15.523], [-6.33, -10.279, 15.914], [-6.242, -1.746, 16.049], [-2.46, -3.792, 16.124], [-10.104, -8.306, 16.381], [-8.789, -10.481, 17.053], [-5.046, -8.146, 16.864], [-8.753, -5.995, 16.736], [-5.035, -3.939, 16.952], [-1.124, -1.557, 16.716], [-3.574, -6.101, 17.882], [-7.646, -3.743, 17.708], [-3.585, -1.814, 17.736], [-11.394, -10.286, 17.778], [-7.596, -8.186, 17.911], [-10.072, -8.221, 18.847], [-6.281, -6.017, 18.659], [-2.406, -3.904, 18.714], [-6.251, -1.676, 18.676], [-6.257, -10.368, 18.658], [-8.807, -10.322, 19.701], [-4.982, -8.189, 19.52], [-8.822, -6.065, 19.493], [-4.958, -3.877, 19.612], [-1.144, -1.681, 19.402], [-3.672, -1.672, 20.378], [-11.399, -10.39, 20.413], [-7.465, -8.179, 20.573], [-3.671, -6.06, 20.49], [-7.536, -3.848, 20.357], [-10.037, -8.251, 21.432], [-6.208, -5.915, 21.29], [-2.398, -3.872, 21.378], [-6.212, -1.67, 21.302], [-6.227, -10.441, 21.384], [-8.817, -10.402, 22.305], [-4.941, -8.21, 22.13], [-8.8, -5.996, 22.226], [-4.899, -3.781, 22.226], [-1.07, -1.754, 22.051], [-3.534, -1.562, 23.028], [-3.768, -10.47, 23.031], [-7.924, -8.169, 23.223], [-3.614, -5.875, 23.092], [-7.408, -3.944, 23.008], [-2.275, -3.836, 24.096], [-6.243, -1.679, 23.972], [-6.23, -10.062, 24.075], [-10.447, -8.2, 24.108], [-6.129, -6.228, 23.913]]}, "structure_relaxed_in_r2scan": {"lattice_angstrom": [[-7.693, 0.0, 0.0], [-3.846, -10.879, 0.0], [-3.702, -4.745, 39.872]], "species": ["Cu", "Cu", "Cu", "Cu", "Ga", "Ga", "Ga", "Ga", "Ga", "Cu", "Cu", "Cu", "Cu", "Cu", "Sc", "Sc", "Sc", "Sc", "Cu", "Sc", "Si", "Si", "Si", "Sc", "Si", "Si", "Si", "Si", "Si", "Si", "Si", "Si", "Si", "Si", "Si", "Si", "Si", "Si", "Si", "Si", "Si", "Si", "Si", "Si", "Si", "Si", "Si", "Si", "Si", "Si", "Si", "Si", "Si", "Si", "Si", "Si", "Si", "Si", "Si", "Si", "Si", "Si", "Si", "Si", "Si", "Si", "Si", "Si", "Si", "Si", "Si", "Si", "Si", "Si", "Si", "Si", "Si", "Si", "Si", "Si", "Si", "Si", "Si", "Si", "Si", "Si", "Si", "Si", "Si", "Si", "Si", "Si", "Si", "Si", "Si", "Si", "Si", "Si", "Si", "Si", "Si", "Si", "Si", "Si", "Si", "Si", "Si", "Si", "Si", "Si", "Si", "Si", "Si", "Si", "Si", "Si", "Si", "Si", "Sc", "Si", "Si", "Si", "Sc", "Sc", "Sc", "Sc", "Sc", "Sc", "Cu", "Cu", "Cu", "Cu", "Cu", "Ga", "Ga", "Ga", "Ga", "Ga", "Cu", "Cu", "Cu", "Cu", "Cu", "Sc", "Sc", "Sc", "Sc", "Sc", "Cu", "Cu", "Cu", "Cu", "Cu", "Ga", "Ga", "Ga", "Ga", "Ga", "Cu", "Cu", "Cu", "Cu", "Cu", "Sc", "Sc", "Sc", "Sc", "Sc", "Cu", "Cu", "Cu", "Cu", "Cu", "Ga", "Ga", "Ga", "Ga", "Ga", "Cu", "Cu", "Cu", "Cu", "Cu", "Sc", "Sc", "Sc", "Sc", "Sc"], "cartesian_positions_angstrom": [[-9.097, -7.586, -15.377], [-5.071, -9.969, -15.037], [-5.164, -5.578, -14.942], [-4.983, -1.36, -14.976], [-3.793, -7.679, -14.38], [-7.7, -5.761, -14.26], [-3.914, -3.514, -14.096], [-7.762, -1.108, -14.164], [-7.491, -10.095, -14.338], [-1.201, -3.517, -13.798], [-8.388, -8.164, -13.181], [-6.281, -2.791, -13.302], [-2.528, -1.268, -13.367], [-5.996, -7.581, -13.226], [-9.735, -5.785, -12.262], [-4.94, -9.94, -12.268], [-5.712, -5.138, -12.176], [-5.559, -0.152, -12.367], [-2.96, -3.372, -11.814], [-8.136, -2.29, -11.428], [-10.078, -8.496, -11.653], [-5.184, -2.602, -11.287], [-3.188, -1.153, -11.218], [-7.367, -8.003, -10.726], [-4.347, -7.264, -11.436], [-7.722, -5.418, -9.837], [-2.029, -4.128, -9.771], [-7.533, -0.128, -9.77], [-3.927, -5.6, -9.684], [-5.76, -4.064, -9.525], [-5.546, -9.553, -9.519], [-9.56, -9.53, -9.528], [-7.528, -10.793, -9.384], [-7.651, -6.727, -7.79], [-1.956, -2.783, -7.782], [-7.724, -1.395, -7.769], [-3.81, -6.79, -7.668], [-3.858, -1.401, -7.606], [-5.79, -2.728, -7.618], [-9.565, -8.124, -7.663], [-5.722, -8.121, -7.686], [-9.613, -9.524, -5.767], [-5.775, -9.511, -5.776], [-5.762, -4.103, -5.735], [-1.902, -4.067, -5.793], [-7.685, -5.447, -5.789], [-3.818, -5.426, -5.76], [-3.841, 0.001, -5.736], [-0.013, -0.016, -5.817], [-7.693, -6.8, -3.846], [-3.846, -6.8, -3.846], [-3.846, -1.36, -3.846], [-7.693, -1.36, -3.846], [-5.77, -2.72, -3.846], [-1.923, -2.72, -3.846], [-5.77, -8.159, -3.846], [-9.616, -8.159, -3.846], [-5.77, -4.08, -1.923], [-1.923, -4.08, -1.923], [-5.77, -9.519, -1.923], [-9.616, -9.519, -1.923], [-3.846, 0.0, -1.923], [0.0, 0.0, -1.923], [-3.846, -5.44, -1.923], [-7.693, -5.44, -1.923], [-3.846, -1.36, 0.0], [-7.693, -1.36, 0.0], [-3.846, -6.8, 0.0], [-7.693, -6.8, 0.0], [-5.77, -8.159, 0.0], [-9.616, -8.159, 0.0], [-1.923, -2.72, 0.0], [-5.77, -2.72, 0.0], [-5.77, -9.519, 1.923], [-9.616, -9.519, 1.923], [-1.923, -4.08, 1.923], [-5.77, -4.08, 1.923], [-3.846, -5.44, 1.923], [-7.693, -5.44, 1.923], [0.0, 0.0, 1.923], [-3.846, 0.0, 1.923], [-3.846, -6.8, 3.846], [-7.693, -6.8, 3.846], [-7.693, -1.36, 3.846], [-3.846, -1.36, 3.846], [-1.923, -2.72, 3.846], [-5.77, -2.72, 3.846], [-9.616, -8.159, 3.846], [-5.77, -8.159, 3.846], [-1.925, -4.094, 5.759], [-5.787, -4.087, 5.795], [-9.603, -9.497, 5.786], [-5.772, -9.506, 5.794], [0.018, 0.012, 5.77], [-3.852, 0.006, 5.734], [-7.703, -5.444, 5.776], [-3.858, -5.439, 5.767], [-3.86, -1.44, 7.566], [-7.667, -1.391, 7.663], [-3.837, -6.794, 7.684], [-1.903, -2.72, 7.662], [-5.796, -8.116, 7.72], [-9.631, -8.156, 7.734], [-7.724, -6.764, 7.73], [-5.758, -2.803, 7.789], [-3.982, -0.043, 9.377], [-0.099, -0.012, 9.53], [-5.918, -9.523, 9.59], [-9.679, -9.497, 9.672], [-3.701, -5.512, 9.647], [-1.936, -3.932, 9.666], [-7.732, -5.404, 9.693], [-5.653, -4.167, 9.808], [-4.201, -1.143, 11.396], [-2.847, -6.889, 11.358], [-8.036, -1.15, 11.619], [-6.597, -8.544, 11.708], [-2.284, -2.529, 11.634], [-3.872, -9.393, 11.776], [-8.113, -6.637, 11.725], [-4.859, -3.362, 11.973], [-8.777, -9.741, 12.163], [-7.573, -3.812, 12.01], [-5.162, -6.263, 12.767], [-6.386, -10.836, 13.309], [-6.1, -1.245, 13.422], [-2.608, -4.498, 13.501], [-10.002, -7.765, 13.816], [-7.838, -5.953, 13.899], [-1.338, -2.227, 14.007], [-5.257, -8.494, 14.184], [-5.275, -3.843, 14.23], [-8.783, -10.078, 14.53], [-3.666, -10.271, 15.193], [-7.582, -3.806, 15.137], [-3.728, -1.759, 15.176], [-7.528, -8.13, 15.34], [-3.72, -6.036, 15.4], [-6.147, -6.0, 15.584], [-6.342, -10.28, 15.958], [-6.223, -1.747, 16.058], [-2.452, -3.78, 16.174], [-10.11, -8.296, 16.395], [-8.8, -10.453, 17.07], [-5.048, -8.156, 16.892], [-8.763, -5.996, 16.731], [-5.025, -3.925, 16.945], [-1.118, -1.556, 16.724], [-3.569, -6.092, 17.872], [-7.644, -3.745, 17.708], [-3.592, -1.809, 17.719], [-11.402, -10.287, 17.784], [-7.592, -8.171, 17.915], [-10.074, -8.216, 18.854], [-6.276, -6.013, 18.647], [-2.406, -3.897, 18.741], [-6.247, -1.677, 18.681], [-6.267, -10.367, 18.671], [-8.791, -10.317, 19.726], [-5.004, -8.19, 19.542], [-8.811, -6.057, 19.487], [-4.959, -3.902, 19.616], [-1.142, -1.656, 19.412], [-3.673, -1.683, 20.368], [-11.387, -10.38, 20.412], [-7.476, -8.167, 20.591], [-3.652, -6.063, 20.488], [-7.544, -3.831, 20.368], [-10.014, -8.251, 21.417], [-6.2, -5.887, 21.265], [-2.411, -3.878, 21.395], [-6.206, -1.661, 21.292], [-6.234, -10.45, 21.331], [-8.815, -10.411, 22.286], [-4.941, -8.215, 22.119], [-8.802, -5.996, 22.219], [-4.915, -3.77, 22.217], [-1.075, -1.742, 22.052], [-3.517, -1.57, 23.015], [-3.739, -10.48, 23.023], [-7.953, -8.181, 23.248], [-3.627, -5.849, 23.099], [-7.416, -3.947, 23.018], [-2.278, -3.833, 24.118], [-6.249, -1.682, 23.972], [-6.223, -10.084, 24.035], [-10.464, -8.179, 24.087], [-6.14, -6.232, 23.907]]}}, {"contact_face": "(110)", "contact_strains_percent": [2.4, 2.4], "area_angstrom2": 83.7, "formula": "Cu42Ga21Sc24Si104", "electron_barrier_eV": 0.35, "hole_barrier_eV": 0.76, "interface_energy_J_per_m2": 0.57, "k_mesh": [4, 4, 1], "largest_force_eV_per_angstrom": 0.037, "relaxation_settled": true, "thickest_mixed_layer_angstrom": 0.7, "contact_atoms": 87, "contact_atoms_over_3.6_angstrom_from_the_semiconductors": 61, "structure_from_the_learned_potential": {"lattice_angstrom": [[7.693, 0.0, 0.0], [0.0, 10.879, 0.0], [-0.469, -4.161, 40.72]], "species": ["Sc", "Sc", "Sc", "Cu", "Cu", "Ga", "Cu", "Cu", "Cu", "Cu", "Ga", "Ga", "Ga", "Ga", "Ga", "Cu", "Cu", "Cu", "Cu", "Cu", "Sc", "Cu", "Sc", "Sc", "Sc", "Si", "Si", "Si", "Si", "Si", "Si", "Si", "Si", "Si", "Si", "Si", "Si", "Si", "Si", "Si", "Si", "Si", "Si", "Si", "Si", "Si", "Si", "Si", "Si", "Si", "Si", "Si", "Si", "Si", "Si", "Si", "Si", "Si", "Si", "Si", "Si", "Si", "Si", "Si", "Si", "Si", "Si", "Si", "Si", "Si", "Si", "Si", "Si", "Si", "Si", "Si", "Si", "Si", "Si", "Si", "Si", "Si", "Si", "Si", "Si", "Si", "Si", "Si", "Si", "Si", "Si", "Si", "Si", "Si", "Si", "Si", "Si", "Si", "Si", "Si", "Si", "Si", "Si", "Si", "Si", "Si", "Si", "Si", "Si", "Si", "Si", "Si", "Si", "Si", "Si", "Si", "Si", "Si", "Si", "Si", "Si", "Si", "Si", "Sc", "Si", "Si", "Si", "Si", "Si", "Sc", "Si", "Cu", "Cu", "Sc", "Sc", "Cu", "Sc", "Cu", "Cu", "Cu", "Ga", "Ga", "Ga", "Cu", "Cu", "Sc", "Cu", "Cu", "Cu", "Ga", "Ga", "Sc", "Ga", "Cu", "Sc", "Sc", "Sc", "Sc", "Cu", "Cu", "Cu", "Cu", "Cu", "Cu", "Ga", "Ga", "Ga", "Sc", "Sc", "Sc", "Cu", "Cu", "Cu", "Cu", "Cu", "Cu", "Ga", "Ga", "Ga", "Sc", "Sc", "Sc", "Cu", "Cu", "Cu", "Cu", "Cu", "Cu", "Ga", "Ga", "Ga"], "cartesian_positions_angstrom": [[6.228, 9.665, -16.111], [3.754, 2.546, -15.955], [1.127, 6.104, -16.062], [3.509, 10.568, -16.143], [6.32, 1.587, -16.23], [1.069, 0.667, -15.925], [1.086, 3.355, -15.825], [6.064, 6.904, -15.958], [3.838, 5.358, -15.994], [1.183, 8.905, -15.829], [3.628, 7.938, -15.827], [6.308, 4.3, -15.978], [4.977, 0.552, -14.39], [7.434, 7.772, -14.066], [2.581, 4.458, -14.033], [7.45, 10.433, -13.831], [2.056, 1.783, -13.905], [2.174, 7.014, -13.778], [5.045, 8.853, -13.78], [7.823, 5.224, -13.783], [7.17, 2.499, -13.771], [4.242, 2.459, -13.11], [2.412, 9.897, -13.667], [5.124, 5.856, -13.582], [5.699, 0.167, -11.824], [1.857, 2.632, -11.715], [2.002, 7.943, -11.63], [3.679, 4.234, -11.601], [0.204, 9.528, -11.63], [5.965, 8.042, -11.648], [-0.036, 4.218, -11.663], [5.707, 2.908, -11.366], [3.898, 9.27, -11.427], [3.832, 5.47, -9.616], [1.933, 1.388, -9.695], [5.798, 6.77, -9.658], [7.721, 0.015, -9.642], [3.846, 10.879, -9.613], [0.014, 5.41, -9.636], [1.905, 6.791, -9.595], [5.772, 1.43, -9.492], [3.84, 4.094, -7.696], [5.776, 8.148, -7.728], [1.94, 2.704, -7.726], [7.68, 9.529, -7.713], [1.917, 8.186, -7.702], [0.03, 4.074, -7.699], [3.863, 9.517, -7.695], [5.777, 2.762, -7.595], [5.775, 6.802, -5.783], [5.77, 1.341, -5.736], [1.924, 6.812, -5.777], [1.928, 1.361, -5.782], [0.005, -0.002, -5.776], [0.008, 5.444, -5.775], [3.844, -0.006, -5.767], [3.844, 5.451, -5.769], [0.0, 9.519, -3.846], [0.0, 4.08, -3.846], [3.846, 9.519, -3.846], [3.846, 4.08, -3.846], [1.923, 2.72, -3.846], [1.923, 8.159, -3.846], [5.77, 2.72, -3.846], [5.77, 8.159, -3.846], [1.923, 1.36, -1.923], [1.923, 6.8, -1.923], [5.77, 1.36, -1.923], [5.77, 6.8, -1.923], [3.846, 5.44, -1.923], [3.846, 0.0, -1.923], [0.0, 5.44, -1.923], [0.0, 0.0, -1.923], [3.846, 4.08, 0.0], [3.846, 9.519, 0.0], [0.0, 4.08, 0.0], [0.0, 9.519, 0.0], [5.77, 8.159, 0.0], [5.77, 2.72, 0.0], [1.923, 8.159, 0.0], [1.923, 2.72, 0.0], [5.77, 6.8, 1.923], [5.77, 1.36, 1.923], [1.923, 6.8, 1.923], [1.923, 1.36, 1.923], [0.0, 0.0, 1.923], [0.0, 5.44, 1.923], [3.846, 0.0, 1.923], [3.846, 5.44, 1.923], [0.0, 9.519, 3.846], [0.0, 4.08, 3.846], [3.846, 9.519, 3.846], [3.846, 4.08, 3.846], [1.923, 2.72, 3.846], [1.923, 8.159, 3.846], [5.77, 2.72, 3.846], [5.77, 8.159, 3.846], [1.925, 1.332, 5.742], [1.927, 6.815, 5.794], [5.763, 1.335, 5.763], [5.756, 6.817, 5.783], [3.842, 5.445, 5.783], [3.841, -0.027, 5.779], [-0.006, 5.472, 5.753], [-0.001, -0.019, 5.765], [1.904, 2.748, 7.603], [-0.002, 9.48, 7.673], [5.781, 2.756, 7.64], [0.001, 4.102, 7.655], [3.829, 9.53, 7.731], [3.84, 4.073, 7.715], [5.742, 8.158, 7.733], [1.93, 8.13, 7.772], [7.679, 0.014, 9.547], [1.915, 1.468, 9.54], [5.755, 1.485, 9.589], [3.826, 0.07, 9.61], [5.758, 6.705, 9.599], [7.673, 5.377, 9.614], [1.927, 6.692, 9.685], [3.854, 5.346, 9.71], [7.674, 9.242, 11.262], [1.926, 2.788, 11.518], [5.578, 10.764, 11.696], [7.629, 4.181, 11.669], [5.901, 7.711, 11.707], [5.809, 2.638, 11.767], [3.883, 4.144, 11.768], [1.752, 7.781, 11.768], [2.121, 10.746, 11.826], [3.899, 8.784, 12.405], [6.572, 5.976, 13.205], [0.882, 1.92, 13.373], [1.751, 5.241, 13.675], [3.675, 2.137, 13.752], [6.268, 1.311, 13.924], [7.235, 9.129, 14.004], [4.447, 4.752, 14.023], [2.155, 8.061, 14.058], [4.406, 10.36, 14.134], [4.654, 7.285, 14.284], [6.992, 3.778, 14.301], [1.866, 10.799, 14.521], [3.001, 6.272, 15.856], [5.459, 2.719, 15.954], [0.604, 1.936, 16.083], [5.904, 8.35, 16.195], [0.731, 4.716, 16.217], [3.347, 0.962, 16.234], [0.664, 7.352, 16.189], [5.806, 0.099, 16.198], [5.808, 5.595, 16.17], [3.167, 3.751, 16.183], [0.556, 9.997, 16.426], [3.246, 9.047, 16.313], [6.964, 9.124, 18.489], [2.024, 5.633, 18.321], [4.516, 1.987, 18.368], [4.488, 10.206, 18.325], [7.13, 6.386, 18.354], [1.899, 2.902, 18.28], [7.098, 0.979, 18.314], [1.797, 8.337, 18.373], [4.524, 4.658, 18.318], [1.961, 0.177, 18.304], [4.538, 7.36, 18.343], [7.037, 3.701, 18.209], [3.234, 9.173, 20.474], [5.776, 5.542, 20.524], [0.69, 1.969, 20.489], [0.784, 10.198, 20.399], [3.266, 6.483, 20.493], [5.896, 2.895, 20.423], [3.17, 0.965, 20.445], [5.714, 8.212, 20.615], [0.571, 4.619, 20.3], [5.802, 0.139, 20.442], [0.659, 7.38, 20.479], [3.201, 3.75, 20.426], [7.223, 9.32, 22.531], [1.761, 5.494, 22.498], [4.543, 1.93, 22.491], [4.632, 10.068, 22.591], [7.028, 6.687, 22.609], [2.068, 2.83, 22.622], [7.024, 1.068, 22.572], [1.968, 8.184, 22.663], [4.276, 4.617, 22.618], [2.016, 0.116, 22.662], [4.424, 7.331, 22.606], [7.045, 3.762, 22.635]]}, "structure_relaxed_in_r2scan": {"lattice_angstrom": [[7.693, 0.0, 0.0], [0.0, 10.879, 0.0], [-0.449, -4.157, 40.738]], "species": ["Sc", "Sc", "Sc", "Cu", "Cu", "Ga", "Cu", "Cu", "Cu", "Cu", "Ga", "Ga", "Ga", "Ga", "Ga", "Cu", "Cu", "Cu", "Cu", "Cu", "Sc", "Cu", "Sc", "Sc", "Sc", "Si", "Si", "Si", "Si", "Si", "Si", "Si", "Si", "Si", "Si", "Si", "Si", "Si", "Si", "Si", "Si", "Si", "Si", "Si", "Si", "Si", "Si", "Si", "Si", "Si", "Si", "Si", "Si", "Si", "Si", "Si", "Si", "Si", "Si", "Si", "Si", "Si", "Si", "Si", "Si", "Si", "Si", "Si", "Si", "Si", "Si", "Si", "Si", "Si", "Si", "Si", "Si", "Si", "Si", "Si", "Si", "Si", "Si", "Si", "Si", "Si", "Si", "Si", "Si", "Si", "Si", "Si", "Si", "Si", "Si", "Si", "Si", "Si", "Si", "Si", "Si", "Si", "Si", "Si", "Si", "Si", "Si", "Si", "Si", "Si", "Si", "Si", "Si", "Si", "Si", "Si", "Si", "Si", "Si", "Si", "Si", "Si", "Si", "Sc", "Si", "Si", "Si", "Si", "Si", "Sc", "Si", "Cu", "Cu", "Sc", "Sc", "Cu", "Sc", "Cu", "Cu", "Cu", "Ga", "Ga", "Ga", "Cu", "Cu", "Sc", "Cu", "Cu", "Cu", "Ga", "Ga", "Sc", "Ga", "Cu", "Sc", "Sc", "Sc", "Sc", "Cu", "Cu", "Cu", "Cu", "Cu", "Cu", "Ga", "Ga", "Ga", "Sc", "Sc", "Sc", "Cu", "Cu", "Cu", "Cu", "Cu", "Cu", "Ga", "Ga", "Ga", "Sc", "Sc", "Sc", "Cu", "Cu", "Cu", "Cu", "Cu", "Cu", "Ga", "Ga", "Ga"], "cartesian_positions_angstrom": [[6.203, 9.671, -16.119], [3.738, 2.538, -15.958], [1.12, 6.086, -16.057], [3.492, 10.536, -16.139], [6.312, 1.615, -16.22], [1.062, 0.653, -15.93], [1.069, 3.311, -15.829], [6.056, 6.896, -16.011], [3.837, 5.36, -16.026], [1.168, 8.907, -15.838], [3.606, 7.931, -15.839], [6.306, 4.291, -15.994], [4.947, 0.558, -14.404], [7.416, 7.75, -14.108], [2.572, 4.462, -14.078], [7.407, 10.407, -13.839], [2.094, 1.77, -13.91], [2.182, 7.015, -13.76], [5.013, 8.87, -13.785], [7.797, 5.218, -13.769], [7.213, 2.477, -13.762], [4.273, 2.48, -13.098], [2.375, 9.874, -13.681], [5.095, 5.884, -13.648], [5.696, 0.187, -11.838], [1.864, 2.625, -11.721], [1.994, 7.956, -11.628], [3.7, 4.228, -11.622], [0.186, 9.522, -11.625], [5.95, 8.03, -11.678], [-0.01, 4.214, -11.649], [5.758, 2.895, -11.343], [3.89, 9.275, -11.413], [3.842, 5.469, -9.635], [1.94, 1.392, -9.699], [5.81, 6.775, -9.673], [7.731, 0.004, -9.639], [3.856, 10.874, -9.607], [0.026, 5.412, -9.635], [1.912, 6.8, -9.596], [5.786, 1.427, -9.479], [3.838, 4.1, -7.707], [5.781, 8.142, -7.735], [1.945, 2.699, -7.724], [7.683, 9.531, -7.711], [1.923, 8.187, -7.703], [0.035, 4.074, -7.702], [3.868, 9.52, -7.693], [5.775, 2.768, -7.594], [5.777, 6.803, -5.786], [5.772, 1.346, -5.737], [1.926, 6.815, -5.779], [1.93, 1.361, -5.782], [0.007, -0.003, -5.775], [0.011, 5.441, -5.778], [3.848, -0.006, -5.766], [3.846, 5.449, -5.774], [0.0, 9.519, -3.846], [0.0, 4.08, -3.846], [3.846, 9.519, -3.846], [3.846, 4.08, -3.846], [1.923, 2.72, -3.846], [1.923, 8.159, -3.846], [5.77, 2.72, -3.846], [5.77, 8.159, -3.846], [1.923, 1.36, -1.923], [1.923, 6.8, -1.923], [5.77, 1.36, -1.923], [5.77, 6.8, -1.923], [3.846, 5.44, -1.923], [3.846, 0.0, -1.923], [0.0, 5.44, -1.923], [0.0, 0.0, -1.923], [3.846, 4.08, 0.0], [3.846, 9.519, 0.0], [0.0, 4.08, 0.0], [0.0, 9.519, 0.0], [5.77, 8.159, 0.0], [5.77, 2.72, 0.0], [1.923, 8.159, 0.0], [1.923, 2.72, 0.0], [5.77, 6.8, 1.923], [5.77, 1.36, 1.923], [1.923, 6.8, 1.923], [1.923, 1.36, 1.923], [0.0, 0.0, 1.923], [0.0, 5.44, 1.923], [3.846, 0.0, 1.923], [3.846, 5.44, 1.923], [0.0, 9.519, 3.846], [0.0, 4.08, 3.846], [3.846, 9.519, 3.846], [3.846, 4.08, 3.846], [1.923, 2.72, 3.846], [1.923, 8.159, 3.846], [5.77, 2.72, 3.846], [5.77, 8.159, 3.846], [1.926, 1.333, 5.739], [1.932, 6.82, 5.798], [5.765, 1.334, 5.762], [5.759, 6.822, 5.785], [3.846, 5.442, 5.789], [3.842, -0.028, 5.783], [-0.002, 5.475, 5.749], [0.002, -0.02, 5.766], [1.905, 2.75, 7.596], [0.009, 9.497, 7.688], [5.788, 2.758, 7.634], [0.005, 4.11, 7.646], [3.83, 9.538, 7.742], [3.843, 4.077, 7.726], [5.748, 8.17, 7.73], [1.936, 8.128, 7.779], [7.694, 0.016, 9.569], [1.93, 1.49, 9.54], [5.766, 1.49, 9.584], [3.831, 0.082, 9.614], [5.769, 6.724, 9.587], [7.678, 5.382, 9.602], [1.934, 6.7, 9.697], [3.87, 5.353, 9.719], [7.688, 9.239, 11.275], [1.94, 2.809, 11.515], [5.577, 10.742, 11.697], [7.63, 4.189, 11.641], [5.889, 7.715, 11.701], [5.822, 2.63, 11.76], [3.901, 4.151, 11.78], [1.772, 7.788, 11.784], [2.114, 10.771, 11.833], [3.891, 8.77, 12.413], [6.51, 5.921, 13.152], [0.902, 1.969, 13.392], [1.71, 5.239, 13.717], [3.682, 2.139, 13.769], [6.27, 1.324, 13.896], [7.261, 9.081, 14.022], [4.4, 4.771, 14.056], [2.178, 8.051, 14.068], [4.416, 10.359, 14.12], [4.669, 7.293, 14.298], [6.983, 3.776, 14.354], [1.874, 10.791, 14.518], [3.003, 6.265, 15.868], [5.448, 2.698, 15.957], [0.595, 1.938, 16.078], [5.898, 8.368, 16.203], [0.74, 4.724, 16.246], [3.345, 0.967, 16.224], [0.678, 7.354, 16.234], [5.803, 0.103, 16.195], [5.826, 5.604, 16.159], [3.17, 3.753, 16.211], [0.554, 10.006, 16.432], [3.232, 9.058, 16.314], [6.962, 9.138, 18.47], [2.005, 5.624, 18.338], [4.491, 1.99, 18.366], [4.473, 10.204, 18.325], [7.111, 6.363, 18.381], [1.874, 2.905, 18.271], [7.08, 0.998, 18.311], [1.789, 8.354, 18.396], [4.518, 4.682, 18.311], [1.957, 0.191, 18.313], [4.526, 7.353, 18.342], [7.014, 3.705, 18.211], [3.24, 9.178, 20.487], [5.764, 5.532, 20.555], [0.689, 1.954, 20.467], [0.781, 10.175, 20.4], [3.274, 6.475, 20.49], [5.906, 2.867, 20.421], [3.163, 0.968, 20.455], [5.725, 8.213, 20.618], [0.564, 4.62, 20.306], [5.802, 0.126, 20.449], [0.648, 7.379, 20.488], [3.195, 3.746, 20.427], [7.207, 9.317, 22.544], [1.769, 5.498, 22.513], [4.54, 1.918, 22.49], [4.628, 10.052, 22.595], [7.041, 6.692, 22.632], [2.072, 2.797, 22.622], [7.037, 1.087, 22.585], [1.964, 8.196, 22.681], [4.26, 4.605, 22.638], [2.002, 0.101, 22.664], [4.426, 7.329, 22.621], [7.055, 3.761, 22.639]]}}], "notes_on_the_results": {"notes": ["the search could add or remove atoms at the chemical potentials given, as if from a reservoir, and the interface energy includes what that gained; had the two crystals been their only source, with pure elements left over, the same cells would give 1.04 J/m², or less if those elements reacted in turn"]}, "run_times": ["structure search with the learned potential PET-MAD, 2 runs (188 to 191 atoms): 947 to 1,170 s each on 16 vCPUs (AMD EPYC).", "r²SCAN relaxation in our DFT code, 2 runs (188 to 191 atoms): 150 to 195 s each on 16 vCPUs (AMD EPYC).", "r²SCAN single point in our DFT code (188 atoms): 671 s on 60 vCPUs (Intel Xeon).", "r²SCAN single point in our DFT code (191 atoms): 176 s on 60 vCPUs (Intel Xeon)."]}